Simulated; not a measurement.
{"formula": "TaCrP", "space_group": "Pnma", "property": "orbital make-up of the electronic states", "method": {"name": "r²SCAN, with Löwdin's projections of the states", "program": "our DFT code", "known_error": "In our tests on 61 crystals, our DFT code and VASP agreed within 0.05 eV on a centre and 1 point on a share nine times in ten, but another choice of orbitals often changes a share by 10 to 60% of itself, and typically moves a centre by 0.1 eV, or by 0.3 for an early metal's d and 0.7 for a metal's p."}, "notes": ["Our DFT code projects the states on free atoms' orbitals, made orthogonal by Löwdin's method, and our own script averages over energy, so counts and shares are approximate.", "A shell's centre is the mean energy of the middle 80% of its filled states, over all its element's atoms, and its marks are the means around their 10% and 90% points. Its count includes its share of the bonds, so a formally empty shell has one too.", "Energies are from the Fermi level, and states are counted down to −17 eV. A shell may have gaps between its marks, so its centre is a mean and needn't be a level. Weight in a distant band can pull a mark far out, and the centre too.", "Densities of states are of both spins, and are converged to about 5%, except beside narrow peaks and in dips. Those at the Fermi level are averaged over about 0.1 eV, so beside a steep edge they take in its tail.", "The rest of the states lies in shells that aren't named, such as most elements' outer s, or in no orbital, as between the atoms. Most metals' empty p shells aren't projected on, so their neighbours' counts and shares take in part of that weight.", "These states are calculated without spin–orbit coupling, which would split Ta 5d.", "The remaining notes are on the crystal's structure and ground state.", "r²SCAN can give a metal moments that are too large, or that the real one lacks, and can choose the wrong order."], "structure": {"cell": {"a": 6.244, "b": 3.512, "c": 7.36}, "sites": [["Ta", "4c", 0.03, 0.25, 0.1719], ["Cr", "4c", 0.1435, 0.25, 0.5614], ["P", "4c", 0.2695, 0.25, 0.8688]], "relaxed_in": "r²SCAN", "starting_structure": "a calculated one from the Materials Project"}, "values": {"filled_shells": {"Ta 5d": {"electrons_per_atom": 4.2, "centre_eV": -3.27, "lower_mark_eV": -7.9, "upper_mark_eV": -0.8}, "Cr 3d": {"electrons_per_atom": 5.3, "centre_eV": -2.18, "lower_mark_eV": -5.8, "upper_mark_eV": -0.5}, "P 3p": {"electrons_per_atom": 3.6, "centre_eV": -5.57, "lower_mark_eV": -7.4, "upper_mark_eV": -3.3}}, "states_at_the_fermi_level_per_eV_per_atom": 0.38, "mean_states_per_eV_per_atom_in_ranges_from_the_fermi_level": {"−1.5 to 0 eV": 0.73, "−0.3 to 0 eV": 0.46, "0 to 0.3 eV": 0.36, "0 to 1.5 eV": 0.62}, "shares_at_the_fermi_level_percent": {"Cr 3d": 54, "Ta 5d": 36, "P 3p": 4, "the rest": 6}, "states_at_the_fermi_level_per_eV_per_atom_of_its_element": {"Ta 5d": 0.4, "Cr 3d": 0.61, "P 3p": 0.045}}, "ground_state": {"method": "r²SCAN", "program": "our DFT code", "energy_above_hull_meV_per_atom": 0, "magnetic_order": "ferromagnetic"}, "notes_on_the_results": {"notes": ["Within 1.5 eV of the Fermi level the density of states, per eV and atom and averaged over about 0.1 eV, is highest (1.19) at −1.00 eV. It stays above half of that from −1.28 to −0.33 eV. Within 1.5 eV of the Fermi level it is lowest (0.35) at +0.15 eV."]}, "run_times": {"this_property": ["Our DFT code, r²SCAN single point with density of states (12 atoms, 300 k-points, 1,881-point k-mesh for the density of states, spin-polarised): 1.7 min on 16 vCPUs (Intel Xeon)."]}}